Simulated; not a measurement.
{"formula": "C20H26CdN4O12S2", "space_group": "P-1", "property": "spin–orbit splittings at the band edges", "method": {"name": "r²SCAN with spin–orbit coupling", "program": "dft", "known_error": "In our tests on 11 semiconductors with no atom heavier than tellurium, r²SCAN's split-off energies were typically 5% under the measured ones (in Carrier and Wei, arXiv:cond-mat/0403409), while its gaps are usually too narrow, and its spin splittings have had only one test against measurement (Sakano et al., arXiv:1205.3005)."}, "notes": ["The bands, and so the gap, were made self-consistent with spin–orbit coupling, with no atom moved.", "The crystal has an inversion, which with time reversal keeps every level twofold, so no band's spins are split.", "Coordinates of k are in the reciprocal axes of the conventional cell.", "The remaining notes are on the crystal's structure and ground state.", "The gap in r²SCAN+rVV10 is typically 20 to 30% too narrow, by our tests."], "structure": {"cell": {"a": 6.811, "b": 9.374, "c": 9.927, "alpha": 74.76, "beta": 89.06, "gamma": 76.21}, "sites": [["N", "2i", 0.0307, 0.7986, 0.2014], ["N", "2i", 0.4133, 0.3735, 0.8534], ["H", "2i", 0.0194, 0.0597, 0.6662], ["H", "2i", 0.0429, 0.257, 0.4566], ["H", "2i", 0.0751, 0.4219, 0.2905], ["H", "2i", 0.0857, 0.6365, 0.09], ["H", "2i", 0.0952, 0.8332, 0.8136], ["H", "2i", 0.2362, 0.014, 0.4429], ["H", "2i", 0.3054, 0.874, 0.8314], ["H", "2i", 0.3459, 0.5974, 0.8633], ["H", "2i", 0.3672, 0.9577, 0.5841], ["H", "2i", 0.3796, 0.3392, 0.9603], ["H", "2i", 0.4007, 0.6978, 0.6129], ["H", "2i", 0.4522, 0.7697, 0.4159], ["H", "2i", 0.4797, 0.1524, 0.8352], ["Cd", "1a", 0, 0, 0], ["C", "2i", 0.0023, 0.1754, 0.6728], ["C", "2i", 0.008, 0.5618, 0.4378], ["C", "2i", 0.0153, 0.2886, 0.5538], ["C", "2i", 0.0488, 0.5346, 0.3068], ["C", "2i", 0.0571, 0.655, 0.1927], ["C", "2i", 0.391, 0.5228, 0.7957], ["C", "2i", 0.4241, 0.576, 0.6563], ["C", "2i", 0.467, 0.2705, 0.7797], ["C", "2i", 0.4817, 0.4728, 0.5751], ["C", "2i", 0.5023, 0.3173, 0.6396], ["O", "2i", 0.1353, 0.1524, 0.2739], ["O", "2i", 0.1952, 0.8351, 0.8831], ["O", "2i", 0.2628, 0.0907, 0.0595], ["O", "2i", 0.2739, 0.9309, 0.5276], ["O", "2i", 0.3111, 0.3168, 0.1141], ["O", "2i", 0.4957, 0.0658, 0.2494], ["S", "2i", 0.3008, 0.1564, 0.1746]], "relaxed_in": "r²SCAN+rVV10", "starting_structure": "a measured one from the Crystallography Open Database"}, "values": {"r²SCAN_gap_without_the_coupling_eV": 2.57, "r²SCAN_gap_with_the_coupling_eV": 2.57, "valence_top_at": "zone-boundary point k = (0.5, 0.5, 0.5)", "conduction_bottom_at": "zone-boundary point k = (0, 0, 0.5)", "valence_spin_splitting_meV": 0, "valence_spin_splitting_coefficient_α_eV_Å": 0, "conduction_spin_splitting_meV": 0, "conduction_spin_splitting_coefficient_α_eV_Å": 0}, "ground_state": {"method": "r²SCAN+rVV10", "program": "dft", "energy_above_hull_meV_per_atom": 174, "magnetic_order": "none"}, "notes_on_the_results": {"notes": ["Without the coupling, neither edge is a threefold level that lies clear of the other bands, so no split-off energy is given."]}, "run_times": {"this_property": ["r²SCAN single point, 2 runs (65 atoms): 10 s (24 k-points) and 22 s (72 k-points) on 16 vCPUs (AMD EPYC).", "r²SCAN single point with band energies, 2 runs (65 atoms, 24 k-points): 27 s (bands at 66 k-points) and 29 s (bands at 80 k-points) on 16 vCPUs (AMD EPYC).", "r²SCAN+SOC single point with band energies (65 atoms, 24 k-points, with a search for the band edges over many further k-points): 48 s on 16 vCPUs (AMD EPYC).", "Together these used 36 vCPU-minutes."]}}